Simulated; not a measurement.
{"formula": "NbMo7", "space_group": "P4/mmm", "property": "optical response and colour of a metal", "method": {"name": "r²SCAN", "program": "dft", "known_error": "In our tests on 21 metals, its reflectance near 633 nm missed the measured one by 4 percentage points in the median, but by 19 to 28 in copper, TiN and AuAl₂, and in an earlier test by 38 in VN."}, "notes": ["The spectrum is that of independent particles, without local fields or spin–orbit coupling. The free electrons' damping isn't calculated, but taken as 0.1 eV. The transitions between bands are smeared by 0.1 eV, and their lifetimes, which would smooth peaks and dips, are left out.", "A reflectance is a flat surface's at normal incidence, and the colour is that of its mirror reflection in daylight. They and ε are means over polarisations. The film is free-standing and has that mean ε, and the sunlight is AM1.5G. The sphere is far smaller than the wavelength, and a value for a range is a mean over photon energy.", "The lowest plasmon is taken as the first energy at which ε₁ rises through zero with an ε₂ under 2, or under 5 if that zero is sharp. The strongest peak of energy loss can lie far higher. Over 8 eV ε₁ often grazes zero, so the plasmon can be many eV wide, and another zero could have counted. Its energy hasn't been tested against measurement."], "values": {"unscreened_plasma_energy_of_free_electrons_eV": 6.89, "polarisation_of_plasmon_and_onset": "none, as they are those of the mean ε", "lowest_plasmon_eV": 11.2, "interband_onset_eV": null, "reflectance_percent": {"450 nm": 60, "550 nm": 59, "633 nm": 61, "650 nm": 62}, "permittivity_at_633_nm": {"ε1": -1.3, "ε2": 31}, "interband_ε2": {"0.5 eV": 49, "0.75 eV": 26, "1 eV": 25, "1.25 eV": 27, "1.5 eV": 32, "2 eV": 29, "3 eV": 23, "5 eV": 20}, "plasmonic_quality_−ε1/ε2_at_633_nm": 0.04, "colour_CIELAB": {"L*": 82, "a*": 0, "b*": 0, "C*": 0}, "sunlight_absorbed_by_an_opaque_piece_percent": 33, "daylight_through_a_10_nm_film_percent": 14, "width_of_hyperbolic_range_eV": 0.0, "absorption_of_a_small_sphere_in_water_um2_per_um3": {"400 to 700 nm": 9.5, "700 to 1350 nm": 4.0}, "mean_interband_ε2_from_800_to_2500_nm": 29}, "structure": {"cell": {"a": 4.479, "c": 6.34}, "sites": [["Nb", "1a", 0, 0, 0], ["Mo", "1b", 0, 0, 0.5], ["Mo", "1c", 0.5, 0.5, 0], ["Mo", "1d", 0.5, 0.5, 0.5], ["Mo", "4i", 0, 0.5, 0.2526]], "relaxed_in": "r²SCAN", "starting_structure": "a calculated one from the Open Quantum Materials Database"}, "ground_state": {"method": "r²SCAN", "program": "dft", "energy_above_hull_meV_per_atom": 0, "magnetic_order": "none"}, "notes_on_the_results": {"notes": ["The mean ε₁ first rises through zero at 2.06 eV, but with an ε₂ of 30 that is too damped to count as a plasmon. The lowest zero that is sharp, or has little loss, is the plasmon at 11.20 eV.", "Up to 8 eV, the mean ε₂ of the transitions between bands has local peaks of 33 at 1.6 eV and 27 at 4.4 eV. It is already over 1 at 0.3 eV, the lowest energy that is looked at, so no onset is given. A clear window, in which it stays under 1 just above the plasmon, is looked for only where the plasmon lies under 5 eV.", "The absorption of a small sphere of it in water has no strong, clear peak between 0.5 and 5 eV, but rises to 22 μm² per μm³ by 5 eV. The sphere's plasmon needs ε₁ near −3.5 and a small ε₂.", "From 2.03 eV to 2.11 eV, ε₁ is negative for one polarisation and positive for another, and that is the widest of several such stretches. But to count as hyperbolic it has to be larger in size than ε₂ in both, and no such range is 0.05 eV wide. Within that stretch it comes nearest at 2.07 eV, where ε is 0.55 + 29i across c and −0.65 + 30i along c."]}, "run_times": {"this_property": ["r²SCAN single point with independent-particle optics (8 atoms, 490 k-points, 79 empty bands): 15 min on 4 vCPUs (AMD EPYC)."]}}